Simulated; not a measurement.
{"fragment": "Al(CH3)2Cl", "formula": "AlC2H6Cl", "covered_by": "C*, 12 in the cell, or 8.6 a nm²", "face": "Al₃Ta(110)", "about": "Part of a network of reactions for the thermal atomic layer deposition of Al3Ta on itself. The slab was cut from the crystal at rev-vdW-DF2's lattice (a = 3.846, c = 8.550 Å), and is 8.1 Å thick, with its lowest 57% of atoms held and Al outermost. In rev-vdW-DF2 it had the lowest surface energy of 23 endings of 9 low-index faces that aren't polar, each in its smallest cell, at chemical potentials midway between those of the film's equilibria with its two neighbouring solids. In rev-vdW-DF2's tests of this slab with Cl, CO and an adatom, a finer k-mesh than the energies' moved an energy of adsorption by up to 0.01 eV (0.7%), a wider cell (where the site was the same) by 0.01 eV (0.6%), and more held layers by 0.04 eV (2.3%), where the percentages are of those energies' mean size.", "method": "Plane-wave PAW DFT in our DFT code. rev-vdW-DF2 made the structures and vibrations, from starts that learned potentials proposed, and r²SCAN+rVV10, optB88-vdW and RPBE are single points on those structures. optB88-vdW is close kin to rev-vdW-DF2, so their agreement shows little. RPBE has no dispersion, so it binds large fragments too weakly, to the slab and to each other. A star marks what is adsorbed. Energies are electronic, with no zero-point energy unless they say so. PET-MAD ran with D3 dispersion. The slab is Al66Ta18, with its lowest 48 atoms held, in a cell of 1.40 nm² by 27.5 Å, with a dipole correction. Its k-mesh is 2×2 shifted for structures and 3×3 for energies, which are extrapolated from a Gaussian smearing of 0.2 eV. Each energy had a search for lower electronic states. rev-vdW-DF2's also tested for a magnet, and the other methods have spin only where it found one. In a bond or a structure the slab's atoms are marked (s) and the layer's (l), and z is from the slab's highest atom under the layer alone. Atoms count as bonded within 1.22 times the sum of their covalent radii plus 0.1 Å, and hollows of different stacking aren't told apart. Wavenumbers are with the slab held still, so by the reduced mass the stretch of a bond to one of its atoms is too low, by up to about half where that atom is much the lighter. The layer is held still too, so the stretch of a heavy atom's bond to one of its light atoms can be several times too low. The layer's copies are spectators, and whatever the equation names is added to them. Every structure has that same count, which stay whole on the slab but are arranged anew, and its energy is taken against the layer alone, as its own search arranged it, which needn't be the lowest way. What is added can squeeze the spectators into the rest of a small cell, which can cost more than on a wide face at this coverage. Only a metal atom that is added, bare or in a complex, may bond to spectators, and not if one of its ligands is their like. Any other bond to one counts as another species, and so as another step. Whether such a layer would form, or last at a process's temperature, isn't tested here.", "the_layer_alone_in_rev-vdW-DF2": {"copies_by_their_bonds": {"C to 4 Al and 1 Ta": 6, "C to 3 Al and 1 Ta": 3, "C to 4 Al and 2 Ta": 1, "C to 5 Al and 2 Ta": 1, "C to 5 Al and 1 Ta": 1}, "copies_under_a_slab_atom": 8, "it_rebuilds_the_face": "It moves atoms of the slab by up to about 1.7 Å."}, "known_errors": ["Against 9 binding energies of H, O and small molecules on Ru, Rh and Ir, derived from measurements, the mean absolute error was 0.33 eV (29% of the mean size) in rev-vdW-DF2, 0.49 (43%) in r²SCAN+rVV10, 0.33 (29%) in optB88-vdW and 0.29 (25%) in RPBE. In rev-vdW-DF2, all of them were too strong. RPBE's error is mostly that of NH₃ and two alkanes, which it binds too weakly or not at all. In rev-vdW-DF2, 7 differences between them of over 0.2 eV (0.61 on average) were 25% off, and 100% had the right sign. So rev-vdW-DF2 missed our pass mark (0.2 eV and 25%, with differences under 50% off and 85% right in sign). Trends between faces are barely tested. No measured case had a halogen, a precursor or a large ligand, or was on Mo or a compound.", "In all 26 whole reactions that were checked against tabulated enthalpies (of metal halides, carbonyls and RuO₄), all four methods put the way from the gaseous precursor to the film too far uphill, by a mean 1.6 to 1.9 eV a molecule (47% to 57% of the mean size). Their spread doesn't show this error, and how it's shared among the steps is unknown.", "That check is of clean faces. Among spectators only two values were checked, water's binding among O on Ru and CO's barrier to burning among O on Rh (with 0.44 of a layer, against the measured 0.5), and the mean absolute error was 0.18 eV (20% of the mean size) in rev-vdW-DF2, 0.33 (37%) in r²SCAN+rVV10, 0.18 (21%) in optB88-vdW and 0.27 (30%) in RPBE. These are too few for a pass.", "A lower arrangement may exist. A fragment that is no step's reactant has seldom had such a start.", "Of 161 random states and tops on covered faces, a search twice as long from another seed found one lower by over 0.1 eV for 29 (18%), by 1.12 eV at most, and only a higher one for 25. It found one for 1 of the 2 that had none.", "In 14 random cases with no spin in the narrower cells, VASP's r²SCAN+rVV10 gave the saddles' heights over their two ends within 0.008 eV of this program's on average (1.0% of their mean size), and 0.04 eV at worst."], "search": "The learned potential PET-MAD relaxed 112 starts, and then 64 changes to the lowest. The starts brought the free molecule down onto the layer or into a hole in it, or took its poses from the clean face, so a lower form may lie behind a barrier. Some were set aside, as two spectators came within bonding distance (46 starts); it broke up (16 starts); one of the slab's atoms left its site (4 starts). Another learned potential relaxed the lowest again. DFT relaxed 5 of the proposed structures.", "reaction": "Al(CH3)2Cl(g) → Al(CH3)2Cl*", "its_energy_eV": {"covered": {"r²SCAN+rVV10": -3.48, "optB88-vdW": -3.02, "RPBE": -2.21, "signs": "agree"}, "clean": {"rev-vdW-DF2": -1.51, "r²SCAN+rVV10": -1.69, "optB88-vdW": -1.48, "RPBE": -0.62}}, "rise_from_the_clean_face_eV": {"rev-vdW-DF2": -1.42, "r²SCAN+rVV10": -1.79, "optB88-vdW": -1.54, "RPBE": -1.59, "range": "0.37 eV, 23% of their mean size (0.37 eV without RPBE)", "signs": "agree"}, "entrance": "PET-MAD pressed the molecule through the layer onto the slab and lifted it off in several ways, and DFT relaxed only the highest point of the lowest one or two, with the height of its centre held and springs that keep its bonds from stretching far, which can raise it. A point whose layer then moved by over 0.8 Å is passed over, so the easiest way in may be lower. It lay 3.3 Å from the slab, and at -0.95 eV against the free molecule in rev-vdW-DF2. So no clear barrier over the gas was seen, but the potential may hide one further in.", "in_rev-vdW-DF2": {"bonded": "Al to 2 Al; C to 1 Al; Cl to 1 Al; Al to a spectator's C", "bonded_on_the_clean_face": "Al to 3 Al and 1 Ta; C to 1 Al; Cl to 1 Al", "bonds_to_the_slab_Å": {"Al1–Al(s)": [2.59, 3.06], "C6–Al(s)": [2.1], "Cl10–Al(s)": [2.38]}, "own_bonds_Å": {"Al1–C2": 1.95, "Al1–C6": 2.23, "Al1–Cl10": 2.31}, "bader_charge_e": "not given, as its basins were doubtful", "work_function_eV": {"the_layer_alone": 4.21, "with_it": 4.06}, "to_the_nearest_spectators_Å": ["Al1–C(l) 1.94", "H7–C(l) 3.28", "Cl10–C(l) 3.46"], "structure_Å": "Al1 0.00 0.00 1.16; C2 -1.52 -0.32 2.33; H3 -1.29 -0.03 3.37; H4 -1.81 -1.38 2.34; H5 -2.40 0.26 2.00; C6 0.68 2.05 1.70; H7 1.32 2.95 1.56; H8 1.12 1.60 2.61; H9 -0.32 2.46 1.95; Cl10 1.83 -1.22 1.88; Al(s) 1.17 1.77 -0.32; Al(s) 0.50 -1.91 -1.18; Al(s) 3.22 -0.86 -0.02; C(l) 0.23 -0.02 -0.77; C(l) 3.09 4.44 -0.77; C(l) 4.80 -1.99 0.27"}, "doubts": ["Some of these results are doubtful; see the notes after them."], "notes_on_the_results": {"doubts": ["Al(CH3)2Cl*, with the layer, moves an atom of the slab by about 1.42 Å, so it doesn't simply lie on the face as that was cut.", "In rev-vdW-DF2 1 of 5 starts of Al(CH3)2Cl* didn't stay as they were. The lowest of those became Al(CH3)* + CH3* + Cl*, 0.17 eV below the given state, which may be short-lived.", "On PET-MAD 37 of 112 starts of Al(CH3)2Cl* broke up, so it may split where it reaches the slab, as most of those starts put it in a ready hole in the layer. Its state is only the lowest that stayed whole."]}, "run_times": ["a search for a fragment's layers with the learned potential PET-MAD (102 atoms): 2,537 s on 16 vCPUs (AMD EPYC).", "anneals by molecular dynamics, and relaxations with a learned potential, and not DFT (96 atoms): 113 s on one shared H100.", "relaxations with a learned potential, and not DFT, 2 runs (96 to 106 atoms): 2 s each on one shared H100.", "rev-vdW-DF2 relaxation of a slab in our DFT code, 10 runs (96 to 106 atoms): 108 to 705 s each on 16 vCPUs (AMD EPYC, Intel Xeon).", "rev-vdW-DF2 single point on a slab in our DFT code, with a search for lower electronic states, 5 runs (96 to 106 atoms): 50 to 986 s each on 16 vCPUs (AMD EPYC, Intel Xeon).", "a search for a fragment's poses with the learned potential PET-MAD (94 atoms): 876 s on 16 vCPUs (AMD EPYC).", "a search for a fragment's poses among spectators with the learned potential PET-MAD (106 atoms): 1,008 s on 16 vCPUs (AMD EPYC).", "r²SCAN+rVV10 single point on a slab in our DFT code, with a search for lower electronic states, 3 runs (96 to 106 atoms): 231 to 652 s each on 16 vCPUs (Intel Xeon).", "optB88-vdW single point on a slab in our DFT code, with a search for lower electronic states, 3 runs (96 to 106 atoms): 78 to 204 s each on 16 vCPUs (AMD EPYC, Intel Xeon).", "RPBE single point on a slab in our DFT code, with a search for lower electronic states, 3 runs (96 to 106 atoms): 60 to 155 s each on 16 vCPUs (AMD EPYC, Intel Xeon).", "rev-vdW-DF2 force constants of an adsorbate by finite differences in our DFT code, 2 runs (106 atoms): 541 to 633 s each on 16 vCPUs (AMD EPYC).", "rev-vdW-DF2 relaxation with a molecule's height held in our DFT code, with the learned potential PET-MAD choosing the steps, 2 runs (106 atoms): 310 to 320 s each on 16 vCPUs (AMD EPYC, Intel Xeon)."]}